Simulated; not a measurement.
{"formula": "Y2Ni3CuGa4", "space_group": "P-4m2", "property": "plasma frequency and Fermi velocity", "method": {"name": "r²SCAN", "program": "The DFT code and BoltzTraP2 26.3.1", "known_error": "In our tests on 28 metals, its plasma frequencies missed the measured ones by 13% in the median and were mostly too high, most of all in the magnets Fe and FeSn, at 1.7 and 2.6 times the measured."}, "notes": ["BoltzTraP2 interpolated the bands from 780 irreducible k-points. The sums over the Fermi surface are at 300 K, without spin–orbit coupling. The plasma frequency is Drude's, unscreened. All electrons are taken to have one mean free path λ, which isn't calculated. Correlations that make electrons heavier are left out."], "structure": {"cell": {"a": 4.087, "c": 9.699}, "sites": [["Y", "2g", 0, 0.5, 0.2502], ["Ni", "1a", 0, 0, 0], ["Ni", "2g", 0, 0.5, 0.6302], ["Cu", "1b", 0.5, 0.5, 0], ["Ga", "1c", 0.5, 0.5, 0.5], ["Ga", "1d", 0, 0, 0.5], ["Ga", "2g", 0, 0.5, 0.8702]], "relaxed_in": "r²SCAN", "starting_structure": "a calculated one from the Alexandria database"}, "values": {"plasma_frequency_eV": 5.02, "rms_fermi_velocity_1e5_m_per_s": 5.03, "resistivity_times_mean_free_path_1e-16_ohm_m2": 10.2, "lowest_plasma_frequency_eV": 3.97, "highest_plasma_frequency_eV": 5.47, "resistivity_times_mean_free_path_along_best_axis_1e-16_ohm_m2": 8.51, "resistivity_times_mean_free_path_along_worst_axis_1e-16_ohm_m2": 17.0}, "ground_state": {"method": "r²SCAN", "program": "dft", "energy_above_hull_meV_per_atom": 27, "magnetic_order": "none"}, "notes_on_the_results": {"notes": ["The plasma frequency is 5.47 eV in the ab plane and 3.97 along c, with a root mean square of 5.02. On their own k-mesh, these sums have 0.62 states per eV and atom at the Fermi level.", "The resistivity times λ is 8.51 × 10⁻¹⁶ Ω m² in the ab plane and 17.0 along c, with a harmonic mean of 10.2."]}, "run_times": {"this_property": ["r²SCAN single point with band energies (10 atoms, 256 k-points, bands at 56 k-points): 27 s on 4 vCPUs (AMD EPYC).", "r²SCAN single point with band energies, 6 runs (10 atoms, 256 k-points): from 11 s (bands at 135 k-points) to 29 s (bands at 780 k-points) on 16 vCPUs (AMD EPYC), summing to 2.3 min.", "BoltzTraP2, band interpolation and Boltzmann transport, 4 runs (10 atoms, 9 bands): from 4 s (56 irreducible k-points) to 12 s (780 irreducible k-points) on 4 vCPUs (AMD EPYC), summing to 25 s.", "Together these used 40 vCPU-minutes."]}}